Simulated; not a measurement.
{"formula": "CsBa(CO3)F", "space_group": "P-6m2", "property": "effective masses", "method": {"name": "r²SCAN without spin–orbit coupling or phonons, as the bare bands' conductivity masses, averaged over each edge's carriers at 300 K", "program": "The DFT code and BoltzTraP2 26.3.1", "known_error": "We have no test on bands as narrow as its holes', whose masses depend strongly on the functional, and whose real carriers often hop as small polarons, while in our tests the electrons' masses of 12 semiconductors were 8% off HSE06's."}, "notes": ["A carrier's mass is the harmonic mean over directions.", "The distance to the next band is the least at one k-point, among the states within 0.1 eV of the edge.", "Values are capped at 50 mₑ. A heavier mass is only rough, and the interpolation's noise can make it far too light.", "The remaining notes are on the crystal's structure and ground state.", "The gap in r²SCAN is typically 20 to 30% too narrow, by our tests."], "values": {"electron_mass_mₑ": 0.56, "electron_masses_by_direction_mₑ": {"in the ab plane": 0.56, "along c": 0.55}, "electron_density_of_states_mass_mₑ": 0.55, "effective_density_of_conduction_states_at_300_K_per_cm3": 1e+19, "conduction_bottom_at": "Γ", "distance_to_the_next_conduction_band_eV": 1.52, "hole_mass_mₑ": 5.6, "hole_masses_by_direction_mₑ": {"in the ab plane": 3.7, "along c": "over 50"}, "hole_density_of_states_mass_mₑ": 9.1, "effective_density_of_valence_states_at_300_K_per_cm3": 6.9e+20, "valence_top_at": "A", "distance_to_the_next_valence_band_eV": 1.01}, "structure": {"cell": {"a": 5.578, "c": 5.148}, "sites": [["Cs", "1a", 0, 0, 0], ["Ba", "1d", "1/3", "2/3", 0.5], ["C", "1f", "2/3", "1/3", 0.5], ["O", "3k", 0.8004, 0.1996, 0.5], ["F", "1c", "1/3", "2/3", 0]], "relaxed_in": "r²SCAN", "starting_structure": "a calculated one from the Open Quantum Materials Database"}, "ground_state": {"method": "r²SCAN", "program": "dft", "energy_above_hull_meV_per_atom": 6, "magnetic_order": "none"}, "notes_on_the_results": {"notes": ["The valence band comes within 0.02 eV of its top at Γ too.", "Holes, whose edge lies at A: 3.73 mₑ in the ab plane and 11000 along c, with a harmonic mean of 5.59. Their band comes within 0.02 eV of that edge at Γ, where the gap counts as direct. Their density-of-states mass, with all bands and valleys, is 9.09 mₑ. At the edge's own wavevector, the next band lies 1.08 eV lower. Among the states within 0.1 eV of the edge, that vertical distance falls to about 1.01 eV."]}, "run_times": {"this_property": ["r²SCAN single point with band energies, 4 runs (7 atoms, 80 k-points): from 7 s (bands at 1 k-point) to 13 s (bands at 50 k-points) on 4 vCPUs (Intel Xeon), summing to 39 s.", "r²SCAN single point with band energies, 2 runs (7 atoms, 80 k-points, bands at 320 k-points): 6 to 7 s each on 16 vCPUs (Intel Xeon).", "BoltzTraP2, band interpolation and Boltzmann transport (7 atoms, 2 bands, 132 irreducible k-points): 3 s on 4 vCPUs (AMD EPYC).", "Together these used 6.3 vCPU-minutes."]}}